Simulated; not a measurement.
{"material": "amorphous Sb₅₉Si₈Te₂₈Se₅", "nominal_atomic_percent": {"Sb": 59.0, "Se": 5.0, "Si": 8.0, "Te": 28.0}, "how_its_cells_were_made": "A learned potential (a NEP) cooled 6 melts of about 100 atoms (starting temperature 1200 K) at 0.7 to 2.1 K/ps, under 0.3 GPa, and another, PET-MAD, annealed them. VASP, in r²SCAN+rVV10 without spin, then relaxed each glass's atoms and volume at 0 K. The melts were cooled under a load, which was chosen to bring six trial glasses near their measured densities. So fast a quench leaves more disorder than a real glass has, and the composition may really crystallise or unmix.", "cell": "Number 3 of 6. One cell's values scatter about the glass's.", "atoms_in_the_cell": {"Sb": 58, "Se": 5, "Si": 8, "Te": 28}, "structure": {"method": "A learned potential's quench, last relaxed in r²SCAN+rVV10 by our DFT code.", "cubic_cell_side_angstrom": 14.887, "positions_angstrom": {"Sb": [[5.22, 5.8, 2.49], [12.77, 11.37, 13.67], [9.54, 3.05, 11.02], [8.37, 12.11, 12.38], [6.38, 11.23, 10.42], [7.99, 3.07, 5.88], [4.97, 3.34, 4.05], [2.05, 3.17, 3.47], [2.57, 8.82, 2.83], [11.04, 7.88, 4.75], [2.08, 1.3, 12.9], [7.43, 1.49, 12.66], [8.26, 10.16, 14.48], [5.54, 11.22, 14.79], [2.78, 7.66, 13.31], [5.09, 1.05, 1.36], [10.61, 2.75, 3.55], [10.86, 2.49, 8.49], [3.73, 13.81, 12.54], [11.17, 0.28, 4.96], [9.47, 5.1, 7.31], [13.32, 1.1, 7.75], [0.06, 9.72, 10.98], [14.11, 1.62, 0.99], [13.02, 10.18, 1.4], [11.9, 5.04, 14.06], [11.92, 5.35, 5.8], [7.77, 13.84, 2.17], [9.98, 1.47, 1.05], [2.58, 6.17, 8.99], [4.97, 0.28, 10.28], [6.1, 14.27, 14.12], [13.73, 5.73, 2.01], [8.11, 5.36, 3.14], [2.8, 11.14, 4.74], [0.53, 12.63, 6.86], [5.64, 3.73, 12.2], [13.44, 6.48, 8.03], [14.65, 12.3, 2.57], [5.97, 2.67, 7.92], [9.15, 0.73, 7.08], [1.08, 7.23, 6.79], [7.77, 3.06, 0.18], [0.7, 9.84, 8.21], [5.51, 14.1, 5.16], [13.51, 3.14, 3.41], [3.35, 0.69, 6.42], [11.06, 13.49, 14.57], [1.71, 11.23, 14.84], [11.22, 8.56, 11.04], [12.57, 14.24, 2.08], [9.11, 13.11, 4.71], [3.44, 2.66, 10.69], [5.33, 11.34, 6.17], [7.22, 4.47, 9.84], [13.38, 13.31, 8.98], [14.88, 13.32, 13.76], [4.44, 4.76, 6.54]], "Se": [[7.6, 12.97, 8.87], [8.96, 9.73, 7.6], [11.05, 12.68, 7.21], [6.01, 7.81, 8.08], [3.44, 10.2, 8.97]], "Si": [[4.18, 8.13, 9.44], [11.99, 2.4, 14.56], [13.61, 3.09, 11.53], [4.11, 12.87, 3.36], [6.01, 11.94, 2.35], [9.36, 12.07, 1.06], [7.49, 9.13, 9.24], [9.52, 11.75, 8.55]], "Te": [[0.72, 6.92, 11.07], [3.28, 13.7, 8.53], [8.55, 7.67, 11.01], [7.99, 6.85, 5.49], [10.56, 11.16, 3.13], [0.08, 4.13, 13.34], [2.6, 10.34, 12.25], [12.7, 9.19, 7.87], [13.84, 7.86, 3.88], [8.99, 5.4, 14.03], [0.86, 0.17, 5.16], [11.18, 8.4, 13.79], [10.73, 11.46, 10.82], [13.6, 11.43, 5.05], [2.81, 14.29, 1.74], [5.17, 7.52, 11.73], [0.79, 13.3, 11.0], [0.08, 2.67, 9.45], [4.29, 7.46, 4.58], [3.4, 2.84, 0.01], [12.27, 1.07, 12.35], [1.7, 5.6, 1.92], [0.19, 8.76, 14.85], [1.68, 4.09, 6.16], [11.84, 4.98, 11.15], [6.9, 10.27, 4.02], [4.6, 8.61, 0.75], [10.18, 7.04, 2.15]]}}, "density": {"method": "The volume that VASP's r²SCAN+rVV10 gave after the learned potential's quench.", "known_error": "It was about 4% under the measured density in 32 chalcogenide glasses and films.", "g_per_cm3": 5.66}, "thermal_conductivity": {"method": "Calculated by the harmonic theory of Allen and Feldman, in r²SCAN+rVV10 without spin, by our plane-wave PAW DFT code. That relaxed the cell's atoms again at its volume, to 0.003 eV/Å, and found its force constants by perturbation theory, at 300 eV and Γ. They were interpolated to 4×4×4 wavevectors, with the long-ranged forces of the Born charges. A mode's diffusivity sums its couplings to the others by the heat flux, and we gave that sum's delta function a Gaussian's standard deviation of 0.31 meV, which is four spacings of the lower half of the modes. The modes have Bose–Einstein statistics, and the structure is frozen at every temperature. Anharmonicity, the long free paths of sound waves, any electrons' heat and a film's interfaces are left out.", "known_error": "It usually reads low, and it failed its check on changes. For about 35 chalcogenide glasses and films at room temperature, it gave a median of about 0.75 of the measured value, and 0.6 to 1.15 for eight in ten. Most bulk selenides read about 0.7, as did Ge₂Sb₂Te₅, the best-measured film, while one laboratory's films and two Te-rich glasses mostly read high. It followed the changes among bulk Ge–Ga–Se glasses, but among like tellurides it did worse than assuming none. Other temperatures are unchecked, and many such glasses soften or crystallise below 600 K.", "at_300_k_w_per_m_k": 0.148, "along_x_y_and_z_at_300_k_w_per_m_k": [0.158, 0.132, 0.153], "by_temperature_w_per_m_k": {"100 K": 0.138, "150 K": 0.144, "200 K": 0.146, "250 K": 0.147, "300 K": 0.148, "400 K": 0.148, "500 K": 0.149, "600 K": 0.149}}, "dielectric_response": {"method": "Perturbation theory in r²SCAN+rVV10 by our DFT code, on one shifted k-point, with the ions' part from the harmonic modes at Γ. One soft mode can dominate that part in a cell.", "known_error": "These weren't checked against measurements, and defect levels in a quenched cell's gap can inflate them. In 99 chalcogenide cells the electronic constant was a median 6% above that of a method in VASP, and the static one 9%. In this cell, the program warned that the k-points may be too few for this response.", "electronic_dielectric_constant": 21.1, "static_dielectric_constant": 33.7, "mean_born_charges_e": {"Sb": 0.93, "Se": -2.36, "Si": 1.59, "Te": -1.97}}, "notes_on_the_results": {"remarks": ["3 of the 6 melts showed Bragg peaks at first, and ended amorphous only when cooled again, faster."]}, "run_times": ["r²SCAN+rVV10 relaxation, perturbation theory with a field and Allen–Feldman sums in our DFT code (99 atoms): 1,237 s on 16 vCPUs (AMD EPYC)."]}